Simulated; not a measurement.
{"formula": "LuNb0.9Ta0.1O4", "space_group": "C2/c", "property": "random alloy", "of": {"alloy": "LuNb1-xTaxO4", "x": 0.1}, "method": {"name": "r²SCAN on a special quasirandom cell of 120 atoms, at 0 K and without the entropy of mixing; the gap is HSE06's without spin–orbit coupling, self-consistent on one k-point, plus what a dense mesh adds in the end members, and with degenerate band edges averaged", "program": "The DFT code, and icet 4.0 for the arrangement"}, "notes": ["A point with no name holds a band edge of an end member, and in the alloy may lie on a valley's slope.", "The gap with spin–orbit coupling is HSE06's, less the 0.03 eV that the coupling takes from the end members' gaps in r²SCAN, in proportion.", "In our tests two codes' mixing energies differed by up to 1.3 meV per atom, which here would be 0.09 eV in the interaction parameter.", "The cell holds only 2 Ta atoms, so it is a rough stand-in for a random alloy, above all for the bowing.", "The distances are means over each shared site's 4 nearest atoms.", "Coordinates of k are in the reciprocal axes of the conventional cell."], "values": {"band_gap_eV": 5.24, "band_gap_with_spin_orbit_eV": 5.21, "gap_type": "indirect", "valence_top_at": "Γ", "conduction_bottom_at": "near k = (0.09, 0, 0.4)", "least_direct_gap_eV": 5.33, "gaps_to_the_conduction_edge_at_other_points_eV": {"zone-boundary point k = (0, 1, 0)": 5.28, "near k = (0.01, 0.2, 0.35)": 5.3, "near k = (0.2, 1, −0.14)": 5.4, "near k = (0.59, 0, −0.61)": 5.59}, "bowing_at_this_x_eV": 0.55, "end_members_gaps_in_this_structure_eV": {"LuNbO4": 5.23, "LuTaO4": 5.75}, "mixing_energy_meV_per_atom": 0.1, "interaction_parameter_eV_per_shared_site": 0.009, "formation_energy_eV_per_atom": -3.435, "density_g_per_cm3": 7.95, "volume_Å3_per_atom": 11.85, "volume_above_vegards_law_percent": 0.0, "mean_nearest_neighbour_distances_Å": {"Nb–O": 1.89, "Ta–O": 1.89}}, "structure": {"cell": {"a": 7.001, "b": 10.833, "c": 5.05, "beta": 132.02}, "sites": [["Lu", "4e", 0, 0.1285, 0.25], [{"Nb": 0.9, "Ta": 0.1}, "4e", 0, 0.6089, 0.25], ["O", "8f", 0.1646, 0.2882, 0.6627], ["O", "8f", 0.2503, 0.0323, 0.7917]], "relaxed_in": "r²SCAN", "starting_structure": "one between the relaxed LuNbO4 and LuTaO4, both begun in the structure of LuNbO4, which is a calculated one from the Materials Project"}, "ground_state": {"method": "r²SCAN", "program": "dft", "energy_above_hull_meV_per_atom": 0}, "notes_on_the_results": {"notes": ["The structure is the supercell's average, in LuNbO4's symmetry, and the atoms lie up to 0.04 Å from its sites. A learned potential took the relaxation's first steps, and DFT finished it.", "The formation energy is relative to hcp Lu (ferromagnetic in r²SCAN, unlike the real metal; the moments lower that metal by about 25 meV per Lu atom), bcc Nb, bcc Ta and O₂ molecules."], "on_the_method": {"known_error": "In our tests on 35 oxides of early transition metals to which it gave over 4 eV, HSE06's gap was always wider than the measured one, mostly an edge of absorption, by 1.0 eV on average."}}, "run_times": {"this_property": ["r²SCAN single point, 2 runs (12 atoms): 14 s (288 k-points) and 23 s (75 k-points, spin-polarised) on 4 vCPUs.", "r²SCAN relaxation (12 atoms, 75 k-points, 7 steps): 16 s on 4 vCPUs (Intel Xeon Platinum 8488C).", "r²SCAN single point with band energies, 2 runs (12 atoms, 75 k-points): 12 s (bands at 143 k-points) and 12 s (bands at 15 k-points) on 4 vCPUs.", "r²SCAN single point with band energies (12 atoms, 75 k-points, bands at 24 k-points): 3 s on 16 vCPUs (AMD EPYC).", "The learned potential PET-MAD, first guess at the structure, which DFT may not use (12 atoms): 13 s on 4 vCPUs (AMD EPYC).", "r²SCAN single point, 4 runs (12 atoms): from 8 s (80 k-points) to 18 s (288 k-points) on 4 vCPUs (AMD EPYC), summing to 48 s.", "r²SCAN relaxation (12 atoms, 75 k-points, 6 steps): 14 s on 4 vCPUs (AMD EPYC).", "r²SCAN relaxation (120 atoms, 2×2×2 k-mesh, 6 steps): 96 s on 16 vCPUs (AMD EPYC).", "r²SCAN single point with band energies, 2 runs: 7 s (12 atoms, 75 k-points, bands at 142 k-points) and 66 s (120 atoms, 1 k-point, bands at 9 k-points) on 16 vCPUs (AMD EPYC).", "r²SCAN single point with band energies, 4 runs (12 atoms): from 5 s (10 k-points, bands at 6 k-points) to 9 s (75 k-points, bands at 15 k-points) on 4 vCPUs (AMD EPYC), summing to 29 s.", "The learned potential PET-MAD, relaxations of the shaken end members, with the choice of their supercell (120 atoms): 55 s on 4 vCPUs (AMD EPYC).", "HSE06 single point with band energies, 4 runs (12 atoms, bands at 6 k-points): from 13 s (45 k-points) to 21 s (10 k-points) on 16 vCPUs (AMD EPYC), summing to 67 s.", "icet and the learned potential PET-MAD, search for a special quasirandom structure, and its relaxation to start DFT from (120 atoms): 28 s on 4 vCPUs (Intel Xeon).", "r²SCAN+SOC single point with band energies, 2 runs (12 atoms, 10 k-points, bands at 6 k-points): 11 to 12 s each on 4 vCPUs (AMD EPYC).", "HSE06 single point with unfolded bands (120 atoms, 1 k-point, bands at 6 k-points): 86 min on 16 vCPUs (AMD EPYC).", "Together these used 24 vCPU-hours.", "Its runs, timed or not, include those on its pure end members."]}}